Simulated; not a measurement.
{"formula": "Li2In2SiSe6", "space_group": "Cc", "property": "relaxed structure and ground state", "method": {"name": "BEEF-vdW", "program": "VASP 6.6.1", "in_general": "The crystal is relaxed with density functional theory in VASP, a plane-wave PAW code, using BEEF-vdW, a nonlocal van der Waals functional that was trained on molecules, solids and surfaces, with spin. DFT starts from a learned potential's guess (PET-MAD or PET-OMat) where that lies near the starting structure, and from the starting structure too where the guess goes far. A few collinear magnetic orders are tried wherever a moment survives, and the relaxation keeps the starting symmetry unless such an order lowers it. All this is at 0 K, for perfectly ordered crystals, without zero-point energy, spin–orbit coupling or a Hubbard U. VASP gives the energies, forces and stresses, and our own optimiser moves the atoms and the cell, with the stress corrected for the finite cutoff."}, "structure": {"cell": {"a": 12.936, "b": 7.514, "c": 12.888, "beta": 109.87}, "sites": [["Li", "4a", 0, 0.1037, 0], ["Li", "4a", 0.2074, 0.2976, 0.663], ["In", "4a", 0.0181, 0.4027, 0.3098], ["In", "4a", 0.3429, 0.0661, 0.0069], ["Si", "4a", 0.2718, 0.2304, 0.2498], ["Se", "4a", 0.0158, 0.2523, 0.4956], ["Se", "4a", 0.1975, 0.2592, 0.0626], ["Se", "4a", 0.2026, 0.0198, 0.801], ["Se", "4a", 0.2247, 0.4786, 0.3272], ["Se", "4a", 0.3924, 0.2376, 0.6195], ["Se", "4a", 0.4589, 0.2472, 0.3041]], "relaxed_in": "BEEF-vdW", "starting_structure": "a measured one from the Crystallography Open Database", "before_relaxation": {"space_group": "Cc", "cell": {"a": 12.621, "b": 7.379, "c": 12.58, "beta": 109.7}, "sites": [["Li", "4a", 0, 0.099, 0], ["Li", "4a", 0.2094, 0.312, 0.6569], ["In", "4a", 0.0208, 0.4053, 0.3112], ["In", "4a", 0.3433, 0.0672, 0.0079], ["Si", "4a", 0.2745, 0.2318, 0.2524], ["Se", "4a", 0.0157, 0.2563, 0.4948], ["Se", "4a", 0.1995, 0.2632, 0.0634], ["Se", "4a", 0.2034, 0.0186, 0.8032], ["Se", "4a", 0.2287, 0.4793, 0.3331], ["Se", "4a", 0.3962, 0.2323, 0.6213], ["Se", "4a", 0.4631, 0.2473, 0.3029]]}}, "values": {"volume_Å3_per_atom": 26.78, "density_g_per_cm3": 4.2, "formation_energy_eV_per_atom": -0.763, "band_gap_eV": 1.48, "least_direct_gap_eV": 1.48, "magnetic_order": "none"}, "measured": ["Measured at an unlisted temperature: a = 12.621 Å, b = 7.379 Å, c = 12.580 Å and β = 109.70° (Yin et al., Inorganic Chemistry, 2012; COD 4329225). The relaxed volume is 6.8% larger. In the measured cell, the relaxed fractional coordinates put every atom within 0.14 Å of its measured place."], "notes_on_the_results": {"notes": ["Relaxed Li₂In₂SiSe₆: space group Cc, 22 atoms in the primitive cell, 26.78 Å³ per atom, 4.20 g/cm³", "Neighbours: Li1 and Li2 have 4 Se at 2.65 to 2.76 Å [LiSe₄, with angles of 88 to 122°]. In1 and In2 have 4 Se at 2.66 to 2.69 Å [InSe₄ tetrahedron, angles 92 to 118°]. Si has 4 Se (1 at 2.27, 2 at 2.28 and 1 at 2.29 Å) [SiSe₄ tetrahedron, angles 103 to 116°]. Se1 and Se5 have 2 In at 2.66 to 2.67 Å and 2 Li at 2.67 to 2.70 Å. Se2, Se3, Se4 and Se6 have 1 Si at 2.27 to 2.29 Å, 1 In at 2.66 to 2.69 Å and 1 Li at 2.65 to 2.76 Å. The shortest Li–Si distance is 3.73 Å, In–Si 3.76 Å and In–In 3.94 Å.", "DFT ends in this structure both from the starting structure and from a learned potential's guess.", "Formation energy: −0.763 eV per atom, from bcc Li (space group Im-3m), tetragonal In (space group I4/mmm), Si (space group Fd-3m) and trigonal Se (space group P3_121).", "Magnetism: no moments survive from a start with parallel spins.", "Band gap (BEEF-vdW): 1.48 eV, direct, at Γ."]}, "run_times": {"this_calculation": ["The learned potential PET-MAD, first guess at the structure, which DFT may not use (22 atoms): 19 s on 4 vCPUs (AMD EPYC).", "VASP, BEEF-vdW single point, 3 runs (22 atoms): from 2.7 min to 3.1 min (both of those: 15 k-points, spin-polarised, light settings) on 32 vCPUs (AMD EPYC), summing to 8.6 min.", "The learned potential PET-OMat, finite-difference Hessian to precondition DFT's relaxation, 2 runs (22 atoms): 17 to 18 s each on 4 vCPUs (AMD EPYC).", "VASP, BEEF-vdW relaxation, 2 runs (22 atoms): 3.5 min (15 k-points, 3 steps) and 5.5 min (9 k-points, 6 steps) on 32 vCPUs (AMD EPYC).", "VASP, BEEF-vdW single point with band energies (22 atoms, 18 k-points, bands at 65 k-points): 7.8 min on 32 vCPUs (AMD EPYC).", "Together these used 14 vCPU-hours."]}}